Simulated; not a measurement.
{"formula": "RbFeS2", "space_group": "C2/c", "property": "refractive index and optical absorption", "method": {"name": "r²SCAN+rVV10 by independent particles, moved to HSE06's gap, without excitons, local fields, phonons or spin–orbit coupling", "program": "dft", "known_error": "We have no test on magnets, and in our tests on 54 other crystals with direct gaps over 1.2 eV, it missed the refractive index measured below the gap by 3% on average."}, "notes": ["In a magnet one shift for all transitions is crude, and those within an ion's own shell, which colour many such crystals, are missing.", "HSE06 can open a false gap in a magnetic chalcogenide, pnictide or intermetallic compound of V, Cr, Fe, Co or Ni that is really a metal, or make a real gap far too wide: in one of our tests three times the measured one.", "The onsets share the error of HSE06's gap. In our tests on 44 magnetic insulators of 3d metals, HSE06 missed the measured gap, mostly an edge of absorption, by 0.7 eV on average, and was usually too wide.", "Coordinates of k are in the reciprocal axes of the conventional cell.", "The remaining notes are on the crystal's structure and ground state.", "Without a U, the gap in r²SCAN+rVV10 of a compound with moments on an open d shell can be several times too narrow.", "r²SCAN+rVV10 can choose the wrong magnetic order, or give one to a crystal that really has none."], "structure": {"cell": {"a": 7.14, "b": 11.604, "c": 5.44, "beta": 112.36}, "sites": [["Rb", "4e", 0, 0.1442, 0.25], ["Fe", "4e", 0, 0.5026, 0.25], ["S", "8f", 0.191, 0.3935, 0.0997]], "relaxed_in": "r²SCAN+rVV10", "starting_structure": "a calculated one from the Materials Project"}, "values": {"refractive_index_at_long_wavelengths": 2.22, "electronic_permittivity": 4.94, "refractive_index_at_589_nm": 2.43, "refractive_index_at_589_nm_by_polarisation": {"along b": 2.27, "nearly perpendicular to the bc plane": 2.34, "at 3° from c": 2.67}, "birefringence_at_long_wavelengths": 0.295, "birefringence_at_589_nm": 0.401, "abbe_number": null, "onset_of_direct_absorption_at_1_per_μm_eV": 2.68, "onset_above_band_gap_eV": 0.19, "onset_of_direct_absorption_at_10_per_μm_eV": 3.03, "direct_absorption_at_589_nm_per_μm": 0, "efficiency_of_an_ideal_solar_cell_0.5_μm_thick_by_direct_absorption_percent": 8.2}, "ground_state": {"method": "r²SCAN+rVV10", "program": "dft", "energy_above_hull_meV_per_atom": 0, "magnetic_order": "antiferromagnetic"}, "notes_on_the_results": {"notes": ["Every transition is moved up by 1.20 eV, which makes the least direct gap 2.68 eV, as in HSE06. The band gap in HSE06 is 2.49 eV, and without phonons nothing is absorbed between the two.", "The transition across r²SCAN+rVV10's least direct gap, at the zone-boundary point k = (0, 0, 0.5), is weak: its Kane energy 2|p|²/m is 0.27 eV, as a mean over polarisations. No transition at that point up to 3.0 eV higher has a mean Kane energy of 1 eV.", "Some polarisation reaches 1 per μm at 2.68 eV, and at 2.98 eV all of them do, a spread of 0.30 eV. The first polarisation lies at 11° from a and the last at 10° from c, 67° apart.", "Up to 10 eV, the mean ε₂, smoothed by 0.1 eV, has peaks of 7.5 at 3.4 eV, 6.0 at 4.0 eV and 3.9 at 5.3 eV.", "The mean index rises by 0.2607 from 656 to 486 nm, for an Abbe number of 5.5, which doesn't count, since the crystal absorbs at or near those wavelengths.", "Sunlight (AM1.5G) offers 6.3 mA/cm² above the band gap of 2.49 eV, of which a film 500 nm thick on a mirror, with no reflection at its front, absorbs 4.1 by direct transitions. With only the radiative loss of a perfect absorber with that gap, a film's efficiency would be 8.2%."]}, "run_times": {"this_property": ["HSE06 single point with band energies (8 atoms, 36 k-points, bands at 4 k-points, spin-polarised): 35 s on 16 vCPUs (AMD EPYC).", "r²SCAN+rVV10 single point with independent-particle optics, 2 runs (8 atoms, 192 k-points, spin-polarised): 46 s (1 k-point for the optics, 23 empty bands) and 3.4 min (49 empty bands, k·p interpolation between the k-points) on 16 vCPUs (AMD EPYC).", "Together these used 77 vCPU-minutes."]}}